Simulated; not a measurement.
{"formula": "CsIO3", "space_group": "R3m", "property": "relaxed structure and ground state", "method": {"name": "revPBE+D3", "program": "dft", "in_general": "The crystal is relaxed with density functional theory in a plane-wave PAW code, using revPBE+D3, with spin. That is revPBE, a GGA functional, with the D3(BJ) correction for dispersion forces. DFT starts from a learned potential's guess (PET-MAD or PET-OMat) where that lies near the starting structure, and from the starting structure too where the guess goes far. A few collinear magnetic orders are tried wherever a moment survives, and the relaxation keeps the starting symmetry unless such an order lowers it. All this is at 0 K, for perfectly ordered crystals, without zero-point energy, spin–orbit coupling or a Hubbard U."}, "values": {"volume_Å3_per_atom": 21.68, "density_g_per_cm3": 4.72, "formation_energy_eV_per_atom": -0.95, "band_gap_eV": 3.15, "least_direct_gap_eV": 3.15, "magnetic_order": "none"}, "structure": {"cell": {"a": 6.706, "c": 8.349}, "sites": [["Cs", "3a", 0, 0, 0], ["I", "3a", 0, 0, 0.4814], ["O", "9b", 0.1409, 0.8591, 0.3817]], "relaxed_in": "revPBE+D3", "starting_structure": "a calculated one from the Open Quantum Materials Database", "before_relaxation": {"space_group": "R3m", "cell": {"a": 6.53, "c": 8.004}, "sites": [["Cs", "3a", 0, 0, 0], ["I", "3a", 0, 0, 0.4803], ["O", "9b", 0.1435, 0.8565, 0.373]]}}, "notes_on_the_results": {"notes": ["Relaxed CsIO₃: space group R3m, 5 atoms in the primitive cell, 21.68 Å³ per atom, 4.72 g/cm³", "Neighbours: Cs has 12 O (3 at 3.26, 6 at 3.39 and 3 at 3.58 Å) [CsO₁₂ cuboctahedron]. I has 3 O at 1.84 Å [IO₃ trigonal pyramid]. O has 1 I at 1.84 Å and 4 Cs (1 at 3.26, 2 at 3.39 and 1 at 3.58 Å).", "Formation energy: −0.950 eV per atom, from bcc Cs (space group Im-3m), solid I₂ (space group Cmce) and O₂ molecules.", "Magnetism: no moments survive from a start with parallel spins.", "Band gap (revPBE+D3): 3.15 eV, direct, at the zone-boundary point k = (0, 0, 1.5). Here k is in the reciprocal axes of the conventional cell."]}, "run_times": {"this_calculation": ["revPBE+D3 single point, 2 runs (5 atoms): 5 s (108 k-points, spin-polarised) and 11 s (500 k-points) on 4 vCPUs (AMD EPYC).", "revPBE+D3 relaxation (5 atoms, 108 k-points, 6 steps): 15 s on 4 vCPUs (AMD EPYC).", "revPBE+D3 single point with band energies, 2 runs (5 atoms, 108 k-points): 8 s (bands at 17 k-points) and 12 s (bands at 69 k-points) on 4 vCPUs (AMD EPYC).", "s-dftd3, D3 dispersion energies at several volumes (5 atoms): 2 s on 4 vCPUs (AMD EPYC).", "Together these used 3.5 vCPU-minutes."]}}